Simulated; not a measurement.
{"formula": "PtBe", "space_group": "Pm-3m", "property": "plasma frequency and Fermi velocity", "method": {"name": "r²SCAN", "program": "The DFT code and BoltzTraP2 26.3.1", "known_error": "In our tests on 28 metals, its plasma frequencies missed the measured ones by 13% in the median and were mostly too high, most of all in the magnets Fe and FeSn, at 1.7 and 2.6 times the measured."}, "notes": ["BoltzTraP2 interpolated the bands from 285 irreducible k-points. The sums over the Fermi surface are at 300 K, without spin–orbit coupling. The plasma frequency is Drude's, unscreened. All electrons are taken to have one mean free path λ, which isn't calculated. Correlations that make electrons heavier are left out."], "values": {"plasma_frequency_eV": 6.89, "rms_fermi_velocity_1e5_m_per_s": 6.77, "resistivity_times_mean_free_path_1e-16_ohm_m2": 10.2}, "structure": {"cell": {"a": 2.83}, "sites": [["Pt", "1a", 0, 0, 0], ["Be", "1b", 0.5, 0.5, 0.5]], "relaxed_in": "r²SCAN", "starting_structure": "a calculated one, made by putting other elements into a structure from the Materials Project or the Crystallography Open Database and relaxing it with the learned potential PET-OMat"}, "ground_state": {"method": "r²SCAN", "program": "dft", "energy_above_hull_meV_per_atom": 0, "magnetic_order": "none"}, "notes_on_the_results": {"notes": ["On their own k-mesh, these sums have 0.45 states per eV and atom at the Fermi level."]}, "run_times": {"this_property": ["r²SCAN single point with band energies, 3 runs (2 atoms, 2,048 k-points): from 6 s (bands at 140 k-points) to 7 s (bands at 320 k-points) on 4 vCPUs (Intel Xeon), summing to 20 s.", "BoltzTraP2, band interpolation and Boltzmann transport, 2 runs (2 atoms, 2 bands): 5 s (140 irreducible k-points) and 5 s (285 irreducible k-points) on 4 vCPUs (AMD EPYC).", "Together these used 2.0 vCPU-minutes."]}}